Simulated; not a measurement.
{"formula": "Ba2CuAu3Al4", "space_group": "P-4m2", "property": "electric field gradients and quadrupole couplings", "method": {"name": "r²SCAN", "program": "dft", "known_error": "These runs use's own PAW data, which differ from the ground state's."}, "notes": ["The gradients are for atoms at rest. Vzz is the tensor's principal value of largest size. A coupling is the size of eQVzz/h, for the isotope's tabulated quadrupole moment Q (Stone, IAEA, INDC(NDS)-0833, 2021). A site's number counts its element's sites in the structure's order.", "Spin–orbit coupling is left out, which can move the gradients at and beside Au. In our tests it moved some heavy elements' by next to nothing, and Bi's in Bi₂Se₃ by over half.", "At Ba, Cu, Al1, Al2 and Al3, a coarser mesh of k-points may change the gradient by up to a quarter, or by 0.04 × 10²¹ V/m² where it is small."], "structure": {"cell": {"a": 4.607, "c": 10.498}, "sites": [["Ba", "2g", 0, 0.5, 0.246], ["Cu", "1a", 0, 0, 0], ["Au", "1b", 0.5, 0.5, 0], ["Au", "2g", 0, 0.5, 0.6268], ["Al", "1c", 0.5, 0.5, 0.5], ["Al", "1d", 0, 0, 0.5], ["Al", "2g", 0, 0.5, 0.8868]], "relaxed_in": "r²SCAN", "starting_structure": "a calculated one from the Alexandria database"}, "values": {"sites": {"Ba": {"Vzz_1e21_V_per_m2": 2.32, "asymmetry": 0.09, "isotope": "137Ba", "quadrupole_coupling_size_MHz": 13.2, "highest_NQR_line_MHz": 6.63}, "Cu": {"Vzz_1e21_V_per_m2": 2.41, "asymmetry": 0.0, "isotope": "63Cu", "quadrupole_coupling_size_MHz": 12.8, "highest_NQR_line_MHz": 6.4}, "Au1": {"Vzz_1e21_V_per_m2": 20.7, "asymmetry": 0.0, "Vzz_axis": "along c", "isotope": "197Au", "quadrupole_coupling_size_MHz": 273, "highest_NQR_line_MHz": 137}, "Au2": {"Vzz_1e21_V_per_m2": 1.16, "asymmetry": 0.57, "Vzz_axis": "along c (towards a neighbouring Al)", "isotope": "197Au", "quadrupole_coupling_size_MHz": 15.3, "highest_NQR_line_MHz": 8.04}, "Al1": {"Vzz_1e21_V_per_m2": -0.23, "asymmetry": 0.0, "isotope": "27Al", "quadrupole_coupling_size_MHz": 0.832, "highest_NQR_line_MHz": 0.25}, "Al2": {"Vzz_1e21_V_per_m2": -0.31, "asymmetry": 0.0, "isotope": "27Al", "quadrupole_coupling_size_MHz": 1.11, "highest_NQR_line_MHz": 0.334}, "Al3": {"Vzz_1e21_V_per_m2": 0.3, "asymmetry": 0.67, "isotope": "27Al", "quadrupole_coupling_size_MHz": 1.06, "highest_NQR_line_MHz": 0.297}}}, "ground_state": {"method": "r²SCAN", "program": "dft", "energy_above_hull_meV_per_atom": 77, "magnetic_order": "none"}, "notes_on_the_results": {"notes": ["By Löwdin's projections in the DFT code, Au1's d orbitals hold 9.60 electrons, and dxy + dx²−y² − (dxz + dyz)/2 − dz² is −0.02, with z along the axis of Vzz; Au2's d orbitals hold 9.57 electrons, and dxy + dx²−y² − (dxz + dyz)/2 − dz² is −0.02, with z along the axis of Vzz. These counts move charge from anions to cations, so they compare only between sites with like neighbours, and to about 0.03 electron. A positive imbalance makes Vzz more positive, but uneven p orbitals, which aren't counted, often outweigh it.", "The gradient at Au1 and Au2 is less sure than the known error says. Those of linear gold(I) were 11 to 38% too small, and those of square-planar gold(III) up to 1.9 mm/s off, most of all where the measured one is near zero."]}, "run_times": {"this_property": ["r²SCAN single point with electric field gradients (10 atoms, 1,800 k-points): 62 s on 4 vCPUs (Intel Xeon).", "r²SCAN single point with electric field gradients on a coarser k-mesh as a check (10 atoms, 800 k-points): 34 s on 4 vCPUs (Intel Xeon).", "r²SCAN single point (10 atoms, 384 k-points): 39 s on 4 vCPUs (AMD EPYC).", "Together these used 9.0 vCPU-minutes."]}}